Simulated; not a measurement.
{"formula": "La2AuZn16", "space_group": "R3m", "property": "electric field gradients and quadrupole couplings", "method": {"name": "r²SCAN", "program": "dft", "known_error": "These runs use's own PAW data, which differ from the ground state's."}, "notes": ["The gradients are for atoms at rest. Vzz is the tensor's principal value of largest size. A coupling is the size of eQVzz/h, for the isotope's tabulated quadrupole moment Q (Stone, IAEA, INDC(NDS)-0833, 2021). A site's number counts its element's sites in the structure's order.", "Spin–orbit coupling is left out, which can move the gradients at and beside Au. In our tests it moved some heavy elements' by next to nothing, and Bi's in Bi₂Se₃ by over half."], "values": {"sites": {"La1": {"Vzz_1e21_V_per_m2": -1.07, "asymmetry": 0.0, "isotope": "139La", "quadrupole_coupling_size_MHz": 5.33, "highest_NQR_line_MHz": 1.14}, "La2": {"Vzz_1e21_V_per_m2": -3.44, "asymmetry": 0.0, "isotope": "139La", "quadrupole_coupling_size_MHz": 17.1, "highest_NQR_line_MHz": 3.67}, "Au": {"Vzz_1e21_V_per_m2": -4.9, "asymmetry": 0.0, "Vzz_axis": "along c (towards a neighbouring Zn)", "isotope": "197Au", "quadrupole_coupling_size_MHz": 64.8, "highest_NQR_line_MHz": 32.4}, "Zn1": {"Vzz_1e21_V_per_m2": -2.73, "asymmetry": 0.0, "isotope": "67Zn", "quadrupole_coupling_size_MHz": 8.07, "highest_NQR_line_MHz": 2.42}, "Zn2": {"Vzz_1e21_V_per_m2": 1.3, "asymmetry": 0.36, "isotope": "67Zn", "quadrupole_coupling_size_MHz": 3.83, "highest_NQR_line_MHz": 1.12}, "Zn3": {"Vzz_1e21_V_per_m2": 1.7, "asymmetry": 0.67, "isotope": "67Zn", "quadrupole_coupling_size_MHz": 5.0, "highest_NQR_line_MHz": 1.4}, "Zn4": {"Vzz_1e21_V_per_m2": 1.25, "asymmetry": 0.68, "isotope": "67Zn", "quadrupole_coupling_size_MHz": 3.7, "highest_NQR_line_MHz": 1.03}, "Zn5": {"Vzz_1e21_V_per_m2": -3.57, "asymmetry": 0.56, "isotope": "67Zn", "quadrupole_coupling_size_MHz": 10.5, "highest_NQR_line_MHz": 3.0}}}, "structure": {"cell": {"a": 9.04, "c": 13.242}, "sites": [["La", "3a", 0, 0, 0], ["La", "3a", 0, 0, 0.3231], ["Au", "3a", 0, 0, 0.5608], ["Zn", "3a", 0, 0, 0.7632], ["Zn", "9b", 0.1636, 0.8364, 0.1511], ["Zn", "9b", 0.1677, 0.8323, 0.4946], ["Zn", "9b", 0.169, 0.831, 0.8396], ["Zn", "18c", 0.0448, 0.378, 0.3279]], "relaxed_in": "r²SCAN", "starting_structure": "a guess, made by putting other elements into a known structure and scaling its cell"}, "ground_state": {"method": "r²SCAN", "program": "dft", "energy_above_hull_meV_per_atom": 5, "magnetic_order": "none"}, "notes_on_the_results": {"notes": ["By Löwdin's projections in the DFT code, Au's d orbitals hold 9.74 electrons, and dxy + dx²−y² − (dxz + dyz)/2 − dz² is +0.02, with z along the axis of Vzz. These counts move charge from anions to cations, so they compare only between sites with like neighbours, and to about 0.03 electron. A positive imbalance makes Vzz more positive, but uneven p orbitals, which aren't counted, often outweigh it.", "The gradient at Au is less sure than the known error says. Those of linear gold(I) were 11 to 38% too small, and those of square-planar gold(III) up to 1.9 mm/s off, most of all where the measured one is near zero.", "At La1, La2, Zn1, Zn2, Zn3, Zn4 and Zn5, a coarser mesh of k-points may change the gradient by up to a quarter, or by 0.04 × 10²¹ V/m² where it is small."]}, "run_times": {"this_property": ["r²SCAN single point with electric field gradients (19 atoms, 720 k-points): 3.9 min on 4 vCPUs (Intel Xeon).", "r²SCAN single point with electric field gradients on a coarser k-mesh as a check (19 atoms, 400 k-points): 77 s on 4 vCPUs (Intel Xeon).", "r²SCAN single point (19 atoms, 400 k-points): 29 s on 16 vCPUs (AMD EPYC).", "Together these used 28 vCPU-minutes."]}}